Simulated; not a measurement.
{"formula": "Ba2B10O17", "space_group": "P-1", "property": "the gap in a hybrid that is tuned to an exact condition in this crystal", "method": {"name": "an optimally tuned hybrid, starting from the crystal as relaxed in r²SCAN", "program": "Our DFT code; Quantum ESPRESSO 7.5 and the patched development version 8.0dev_s227 for the tuning; Wannier90 4.0.3", "run_in": "an optimally tuned hybrid with spin–orbit coupling", "in_general": "It is a PBE-based variant of Wing et al.'s hybrid (arXiv:2012.03278). Exact exchange has a share 1/ε∞ at long range. At short range it is tuned until removing an electron from a valence Wannier function costs its level's depth. Elements beyond Ni bring spin–orbit coupling. On 16 simple solids' measured cells, ours missed measured gaps by 0.13 eV on average, 0.4 at worst, allowing for omitted zero-point motion. Quantum ESPRESSO gives the energies, Wannier90 the function, pydefect the images' term and our DFT code the bands. Our own scripts find the share and the function's level and spread, and take spin–orbit coupling and off-mesh edges from a simpler hybrid.", "caveats": ["With r²SCAN's permittivity in place of a hybrid's, this version's gaps lay 0.1 eV under the published method's on average in 16 solids, and 0.3 eV under at most."]}, "notes": ["The crystal as relaxed in r²SCAN was calculated, with no atom moved, in a hybrid based on PBE whose share of exact exchange changes smoothly with the distance between electrons, from one value to another, and is half-way at 1.3 Å. That distance, set by a range parameter of 0.2 per bohr, is held fixed. Quantum ESPRESSO and Wannier90 tuned the share, and our DFT code gave the bands.", "This is the gap of a rigid lattice. Zero-point motion narrows MgO's by 0.5 eV and LiF's by 1.2 (Miglio et al., arXiv:2011.12765; Engel et al., arXiv:2205.04265)."], "values": {"band_gap_by_the_optimally_tuned_hybrid_in_eV": 9.55, "excess_of_the_least_direct_gap_over_the_band_gap_by_the_optimally_tuned_hybrid_in_eV": 0.09, "tuned_share_of_exact_exchange_at_short_range_in_%": 35.9, "spread_of_the_Wannier_function_that_it's_tuned_on_in_Å²": 0.82}, "structure": {"cell": {"a": 6.732, "b": 9.926, "c": 10.116, "alpha": 76.09, "beta": 82.74, "gamma": 72.88}, "sites": [["Ba", "2i", 0.2279, 0.4775, 0.2097], ["Ba", "2i", 0.2477, 0.0219, 0.278], ["B", "2i", 0.0142, 0.7686, 0.4742], ["B", "2i", 0.1356, 0.2497, 0.9798], ["B", "2i", 0.2164, 0.7069, 0.8839], ["B", "2i", 0.2365, 0.5045, 0.5308], ["B", "2i", 0.247, 0.1071, 0.6979], ["B", "2i", 0.2698, 0.9905, 0.9532], ["B", "2i", 0.2727, 0.7991, 0.6299], ["B", "2i", 0.3008, 0.3894, 0.7828], ["B", "2i", 0.3577, 0.2436, 0.4765], ["B", "2i", 0.5038, 0.729, 0.0108], ["O", "2i", 0.0509, 0.1337, 0.6602], ["O", "2i", 0.0706, 0.6654, 0.9774], ["O", "2i", 0.1343, 0.0976, 0.0087], ["O", "2i", 0.121, 0.6242, 0.4482], ["O", "2i", 0.1603, 0.3117, 0.8327], ["O", "2i", 0.1564, 0.7767, 0.7538], ["O", "2i", 0.1668, 0.2311, 0.4301], ["O", "2i", 0.1674, 0.8293, 0.5153], ["O", "2i", 0.2491, 0.498, 0.6675], ["O", "2i", 0.2949, 0.2629, 0.0552], ["O", "2i", 0.3216, 0.0087, 0.8155], ["O", "2i", 0.3642, 0.8659, 0.0396], ["O", "2i", 0.3462, 0.3953, 0.4693], ["O", "2i", 0.3976, 0.1577, 0.6145], ["O", "2i", 0.4157, 0.6702, 0.9194], ["O", "2i", 0.4742, 0.8022, 0.6258], ["O", "2i", 0.469, 0.374, 0.8519]], "relaxed_in": "r²SCAN", "starting_structure": "a measured one from the Crystallography Open Database"}, "notes_on_the_results": {"notes": ["At long range the share is 37.0%, the inverse of the electronic permittivity, which by perturbation theory in r²SCAN is 2.70, the mean of the principal values 2.58, 2.70 and 2.83.", "The share at short range was tuned on a Wannier function of the topmost isolated valence bands (57 per formula unit). Of the functions nearest to O, which make up 99% of the levels near the valence top, it had the highest mean level in a first trial. Its centre is at O, and its spread is 0.82 Å².", "In exact theory, taking an electron out of the highest filled level costs just that level's depth. A solid's bands are too spread out to show whether a hybrid obeys this, so it is asked of the function. In a cell of 116 atoms, with 0.71 eV added for the hole's periodic images, taking the electron out cost 0.04 eV more than the depth at a share of 35%, and 0.14 eV less than the depth at a share of 39%. A straight line through those gives the tuned share, 35.9%. An error of a tenth in the images' term would move that by 1.5 points.", "Band gap in the tuned hybrid, with spin–orbit coupling: 9.55 eV, indirect, from the zone-boundary point k = (0.5, 0, 0) to Γ. The least direct gap is 9.63 eV, at Γ. Without the coupling the band gap is the same. The change that the coupling makes was found on a coarser k-mesh. Here k is in the reciprocal axes of the conventional cell."]}, "run_times": {"this_calculation": ["Our DFT code, r²SCAN DFPT permittivity and Born charges with their ground state (58 atoms, 18 k-points, further k-points of its own for the field's response): 73 s on 16 vCPUs (AMD EPYC).", "pydefect, image-charge correction: 2 s on 4 vCPUs (Intel Xeon).", "Our DFT code, PBE-based global hybrid single point with band energies (58 atoms, 12 k-points, bands at 7 k-points): 9.3 min on 32 vCPUs (Intel Xeon).", "Our DFT code, PBE-based global hybrid single point with band energies (58 atoms, 8 k-points, bands at 5 k-points): 6.8 min on 16 vCPUs (AMD EPYC).", "Our DFT code, range-separated hybrid single point (58 atoms, 12 k-points): 4.7 min on 32 vCPUs (AMD EPYC).", "Our DFT code, range-separated hybrid single point (58 atoms, 8 k-points): 13 min on 16 vCPUs (Intel Xeon).", "Our DFT code, r²SCAN+SOC single point with band energies (58 atoms, 12 k-points, with a search for the band edges over many further k-points): 66 s on 16 vCPUs (AMD EPYC).", "Our DFT code, PBE-based global hybrid+SOC single point (58 atoms, 8 k-points): 32 min on 32 vCPUs (AMD EPYC)."]}}